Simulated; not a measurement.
{"formula": "Ti5RuZn4", "space_group": "P4/mmm", "property": "orbital make-up of the electronic states", "method": {"name": "r²SCAN, with Löwdin's projections of the states", "program": "our DFT code", "known_error": "In our tests on 61 crystals, our DFT code and VASP agreed within 0.05 eV on a centre and 1 point on a share nine times in ten, but another choice of orbitals often changes a share by 10 to 60% of itself, and typically moves a centre by 0.1 eV, or by 0.3 for an early metal's d and 0.7 for a metal's p."}, "notes": ["Our DFT code projects the states on free atoms' orbitals, made orthogonal by Löwdin's method, and our own script averages over energy, so counts and shares are approximate.", "A shell's centre is the mean energy of the middle 80% of its filled states, over all its element's atoms, and its marks are the means around their 10% and 90% points. Its count includes its share of the bonds, so a formally empty shell has one too.", "In our tests against measurement (in arXiv:1505.05245 and arXiv:2007.11150), r²SCAN put the d states of Zn and Cd 1.6 to 3.2 eV too high.", "Energies are from the Fermi level, and states are counted down to −12 eV, or −17 for Ti 3d and Zn 3d. A shell may have gaps between its marks, so its centre is a mean and needn't be a level. Weight in a distant band can pull a mark far out, and the centre too.", "Densities of states are of both spins, and are converged to about 5%, except beside narrow peaks and in dips. Those at the Fermi level are averaged over about 0.1 eV, so beside a steep edge they take in its tail.", "The rest of the states lies in shells that aren't named, such as most elements' outer s, or in no orbital, as between the atoms. Most metals' empty p shells aren't projected on, so their neighbours' counts and shares take in part of that weight."], "caution": "The crystal's structure or ground state is in some doubt; see the notes after the results.", "structure": {"cell": {"a": 3.104, "c": 15.617}, "sites": [["Ti", "1a", 0, 0, 0], ["Ti", "2g", 0, 0, 0.2018], ["Ti", "2g", 0, 0, 0.4041], ["Ru", "1d", 0.5, 0.5, 0.5], ["Zn", "2h", 0.5, 0.5, 0.1005], ["Zn", "2h", 0.5, 0.5, 0.3027]], "relaxed_in": "r²SCAN", "starting_structure": "a calculated one from the Alexandria database"}, "values": {"filled_shells": {"Ti 3d": {"electrons_per_atom": 3.1, "centre_eV": -1.66, "lower_mark_eV": -4.6, "upper_mark_eV": -0.3}, "Ru 4d": {"electrons_per_atom": 7.4, "centre_eV": -3.07, "lower_mark_eV": -4.4, "upper_mark_eV": -1.8}, "Zn 3d": {"electrons_per_atom": 9.9, "centre_eV": -7.35, "lower_mark_eV": -7.6, "upper_mark_eV": -7.1}}, "states_at_the_fermi_level_per_eV_per_atom": 0.32, "mean_states_per_eV_per_atom_in_ranges_from_the_fermi_level": {"−1.5 to 0 eV": 0.76, "−0.3 to 0 eV": 0.55, "0 to 0.3 eV": 0.37, "0 to 1.5 eV": 1.08}, "shares_at_the_fermi_level_percent": {"Ti 3d": 83, "Ru 4d": 3, "Zn 3d": 1, "the rest": 13}, "states_at_the_fermi_level_per_eV_per_atom_of_its_element": {"Ti 3d": 0.53, "Ru 4d": 0.098, "Zn 3d": 0.007}}, "ground_state": {"method": "r²SCAN", "program": "our DFT code", "energy_above_hull_meV_per_atom": 35, "magnetic_order": "antiferromagnetic"}, "notes_on_the_results": {"notes": ["Within 1.5 eV of the Fermi level the density of states, per eV and atom and averaged over about 0.1 eV, is highest (1.76) at +1.30 eV. Within 1.5 eV of the Fermi level it is lowest (0.26) at +0.05 eV.", "The remaining notes are on the crystal's structure and ground state.", "DFT often gives a metal weak moments that the real one lacks, so this one's may not be real."]}, "run_times": {"this_property": ["Our DFT code, r²SCAN single point with density of states (20 atoms, 363 k-points, 1,323-point k-mesh for the density of states, spin-polarised): 79 s on 16 vCPUs (AMD EPYC)."]}}